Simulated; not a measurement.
{"formula": "Sc3MgZn4", "space_group": "I4/mmm", "property": "relaxed structure and formation energy", "method": {"name": "r²SCAN", "program": "dft", "known_error": "On alloys and other crystals with few anions or none in our tests, it missed measured formation enthalpies by 0.05 eV per atom and volumes by 1.5% on average. Its competing phases and elements may have used any of our builds. Put on one zero, their energies agreed within 0.13 meV per atom in nine of ten, but about one magnetic run in fifty ended in another state."}, "notes": ["A learned potential took the relaxation's first steps, and DFT finished it. No distortion of lower symmetry was looked for, except any that an order of spins or orbitals brings, so the crystal may be unstable against one.", "The hull is built from a list of measured and predicted phases of these elements, in the same method. Most of those were relaxed by a learned potential and then loosely by DFT, which in a few left the potential's cell as it was.", "In our tests the cohesive energies of 22 transition metals missed by 0.4 eV per atom on average, and a compound carries its elements' errors in proportion.", "The states at the Fermi level are averaged over about 0.1 eV.", "A label such as Sc1 counts that element's sites, in the structure's order.", "The formation energy is relative to hcp Sc (ferromagnetic in r²SCAN, unlike the real metal; the moments lower that metal by about 40 meV per Sc atom), hcp Mg and hcp Zn.", "Our list of phases has no other structure of this formula, so none was compared."], "values": {"formation_energy_eV_per_atom": -0.369, "energy_above_hull_meV_per_atom": 0, "cohesive_energy_eV_per_atom": 2.83, "band_gap_eV": 0.0, "states_at_fermi_level_per_eV_per_atom": 0.4, "unenhanced_sommerfeld_coefficient_mJ_per_K2_per_mol_of_atoms": 0.94, "density_g_per_cm3": 4.86, "volume_Å3_per_atom": 17.96, "magnetic_order": "none", "dimensions_of_bonding": 3, "is_polar": false, "nearest_neighbours_Å": {"Mg–Zn": 2.83, "Sc–Zn": 2.83}, "neighbours": {"Sc1": "8 Zn at 2.83 Å, 4 Mg at 3.27 Å and 2 Sc at 3.45 Å", "Sc2": "8 Zn (4 at 2.83 and 4 at 2.95 Å), 1 Mg at 3.25 Å and 5 Sc (4 at 3.28 and 1 at 3.45 Å)", "Mg": "8 Zn at 2.83 Å and 6 Sc (2 at 3.25 and 4 at 3.27 Å)", "Zn": "6 Sc (4 at 2.83 and 2 at 2.95 Å), 2 Mg at 2.83 Å and 5 Zn (1 at 3.25 and 4 at 3.27 Å)"}, "lowest_mixture_of_other_formulas": [{"formula": "ScZn", "space_group": "Pm-3m", "share_of_atoms": 0.5, "formation_energy_eV_per_atom": -0.407, "structure_is_from": "the Materials Project"}, {"formula": "ScMgZn2", "space_group": "Fm-3m", "share_of_atoms": 0.5, "formation_energy_eV_per_atom": -0.33, "structure_is_from": "the Materials Project"}], "energy_above_that_mixture_meV_per_atom": 0}, "structure": {"cell": {"a": 4.629, "c": 13.407}, "sites": [["Sc", "2a", 0, 0, 0], ["Sc", "4e", 0, 0, 0.2572], ["Mg", "2b", 0, 0, 0.5], ["Zn", "8g", 0, 0.5, 0.1213]], "relaxed_in": "r²SCAN", "before_relaxation": {"source": "a guess, made by putting other elements into another crystal's structure, and relaxing or resizing it with learned potentials", "space_group": "I4/mmm", "cell": {"a": 4.677, "c": 13.382}, "sites": [["Sc", "2a", 0, 0, 0], ["Sc", "4e", 0, 0, 0.2561], ["Mg", "2b", 0, 0, 0.5], ["Zn", "8g", 0, 0.5, 0.1233]]}}, "notes_on_the_results": {"notes": ["The relaxed crystal is itself among the listed phases, one built by analogy with a form of Sc₃MgCd₄.", "No lower state came from starting with parallel or opposed spins."]}, "run_times": {"relaxation_and_ground_state": ["The learned potential PET-MAD, first guess at the structure, which DFT may not use (8 atoms): 13 s on 4 vCPUs (Intel Xeon).", "r²SCAN single point, 10 runs: from 7 s (8 atoms, 256 k-points, light settings) to 23 s (16 atoms, 128 k-points, spin-polarised, light settings) on 4 vCPUs (AMD EPYC), summing to 2.1 min.", "r²SCAN single point, 2 runs (16 atoms, 128 k-points, spin-polarised, light settings): 11 to 12 s each on 16 vCPUs (AMD EPYC).", "r²SCAN relaxation (8 atoms, 256 k-points, 6 steps): 15 s on 4 vCPUs (AMD EPYC).", "r²SCAN single point with band energies (8 atoms, 288 k-points, bands at 153 k-points): 12 s on 4 vCPUs (AMD EPYC).", "Together these used 17 vCPU-minutes."]}}